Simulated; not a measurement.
{"property": "formation energy and charge levels of a defect in a 2D semiconductor or insulator", "host": "monolayer GeS (puckered)", "formula": "GeS", "defect": "O on a site of S", "symbol": "O_S", "series": ["Atoms on a site of S, in monolayer GeS, with what is put in changing", "Monolayers with O on the site of an anion, with the host changing"], "method": "Plane-wave PAW DFT in our DFT code, on a free-standing monolayer that repeats only in its plane, with no symmetry and no vibrations. r²SCAN+rVV10 made 102 rough relaxations in a cell of 48 sites at one k-point, from different sites, remade bonds, random moves and net spins, and from the lowest neutral shapes among 120 relaxations in the learned potential PET-MAD and in another. r²SCAN+rVV10 relaxed the lowest few at each charge in the main cell of 100 sites at Γ, and HSE06, which has no dispersion here, relaxed the lowest few of those, and each charge's shape at the next. r²SCAN+rVV10 also tried HSE06's lowest. rev-vdW-DF2 relaxed only r²SCAN+rVV10's lowest, or failing that HSE06's. Each of these three functionals has its own lattice, which is held. Forces were brought under 0.025 eV/Å. The charges from −2 to +2 were tried. The screened hybrid is a single point on HSE06's structure. It is r²SCAN with a share of exact exchange that follows the sheet's calculated screening, from 12% at short range to 100% at long range. Spin–orbit coupling is only in the values that name it, which are single points with any moment along the normal. Each listed charge's lowest state in the main cell was tested by our DFT code's search for lower electronic states. A charged cell is corrected to a lone defect by our own form of the dielectric-slab correction (after Komsa and others, Phys. Rev. X 4, 031044), with r²SCAN+rVV10's static polarisabilities and the far atoms' potentials. The large cell has 196 sites.", "lab_check_and_known_error": "This kind missed its lab check for levels, sites and ionisation energies, and passed it for the type of doping. The levels were measured by tunnelling in Mo and W dichalcogenides on substrates, while these sheets are free, and are themselves uncertain by 0.1 to 0.35 eV. With spin–orbit shifts added, HSE06's one-electron levels missed 21 measured depths by 0.30 eV on average (14% of the gap, against a mark of 10%), mostly by being shallower, and ordered 87% of clearly different pairs rightly. Its charge transition levels missed 12 by 0.29 eV (15%), the screened hybrid's by 0.27 (14%), and both ordered only 55% rightly. HSE06 had the measured type of doping in 24 of 26 cases, and the site, shape or spin in 10 of 14, some of them measured on thicker crystals, and two hosts' ionisation energies missed by 3% on average. Before doubtful measurements were set aside those were 25 of 29, 10 of 15 and, for three hosts, 6%. No formation energy was checked against a measurement. In r²SCAN+rVV10, and mostly in Mo and W dichalcogenides, a cell about twice as large moved formation energies and levels by 0.02 eV on average (under 1% of the mean energy or gap), though a shallow carrier's can move by 0.2. In that functional VASP repeated 49 formation energies to 0.02 eV on average (0.7% of their mean size), and 99 levels to under 0.01 eV (0.3% of the gap). In 59 cases from across this kind, a search with three times the starts found an HSE06 state that was over 0.1 eV lower (4% of a typical gap) at 10 of 195 charges, by up to 0.85 eV, though at none in a Mo or W dichalcogenide.", "definitions": "A defect counts as named while its guests stay near their sites and no other atom leaves its own by most of a bond. Other defects of the same atoms, such as swaps, weren't searched in full. Charge transition levels are thermodynamic, between the lowest shapes and spins found at each charge, and include the weakly screened energy of charging a sheet in vacuum. Of the band gaps, only the screened hybrid's and G₀W₀'s have that energy too, so a level just beyond another method's edge (a negative depth) can be inside a free sheet's gap. The screened hybrid's depths can be a few tenths of an eV too large, as its gap is mostly wider than G₀W₀'s and lacks spin–orbit coupling. A substrate or a dielectric would narrow the gap, and make donors and acceptors shallower. A carrier spreads over the cell if its mean weight on the outer half of the atoms is over 60% of that on all. A charge that is only such a carrier isn't counted, and a method that doesn't hold a charge has no value for its levels. A defect that is positive at mid-gap acts as a donor, and one that is negative as an acceptor, while a neutral one may still be a deep trap. There two charges are given where a level lies within 0.1 eV, and a neutral defect's spread carrier counts as given up. The screening length is 2π times the in-plane polarisability. One-electron levels are Kohn–Sham eigenvalues above that method's valence band, aligned by the far atoms with no charge correction. They're among the ten bands on either side of the last filled one, less those that spread over the cell. Without spin or spin–orbit coupling each holds two electrons. HSE06's solid reservoirs have r²SCAN+rVV10's cells, which are scaled to its own minimum unless they hold layers, chains or molecules. In a limit that is rich in one of the host's elements, the monolayer sets the other's, and no further compound is considered. A method in which the monolayer is unstable against its elements has no such limits. Heights count from the bent sheet, and nearest atoms are in Å from the defect's middle, with z along the normal. Moments are Hirshfeld's. A small v is a vacancy.", "notes": ["O_S(-2) fits the model of its charge poorly, so its correction is less sure.", "In HSE06 the level to the charge +1 lies well inside the valence band, and isn't listed.", "In the screened hybrid the charge -2 is stable over less than 0.15 eV, which is within the method's error."], "host_values": {"lattice_constants_Å": {"HSE06": [3.543, 4.653], "r²SCAN+rVV10": [3.533, 4.606], "rev-vdW-DF2": [3.67, 4.376]}, "bonds_in_HSE06_Å": {"Ge–S": [2.4, 2.41]}, "band_gap_eV": {"HSE06": 2.46, "screened hybrid": 3.46, "r²SCAN+rVV10": 1.98, "rev-vdW-DF2": 1.65, "r²SCAN+rVV10 with spin–orbit coupling": 1.96, "G₀W₀ from r²SCAN, on HSE06's structure": 3.44}, "valence_band_from_the_vacuum_eV": {"HSE06": -5.59, "screened hybrid": -6.14, "r²SCAN+rVV10": -5.34, "rev-vdW-DF2": -5.16, "r²SCAN+rVV10 with spin–orbit coupling": -5.34}, "static_screening_length_in_r²SCAN+rVV10_Å": 34.8, "carriers_trapped_by_the_perfect_sheet": {"about": "In the same cells and methods, the sheet with no defect was searched for a pair of holes or of electrons that traps itself, from joined atoms and broken bonds, and in HSE06 for a single carrier, from a few distortions. A positive depth means that they are lower trapped than in the band, and a negative one that the state is metastable. No barrier to trapping was calculated, and none of this was checked against a measurement.", "states": [{"carriers": "an electron", "structure_in_HSE06": "No bond is made or broken. The sheet bends by 0.1 Å across the cell. The largest moment is 0.28 μB, on Ge.", "transition": "(0/-1)", "below_the_conduction_band_eV": {"HSE06": -0.33, "screened hybrid": 0.19}}, {"carriers": "two electrons", "structure_in_HSE06": "One S lies 0.87 Å outwards and 0.64 Å sideways from a site of S, with 2 Ge at 2.31 Å. From it, that site's other neighbours are 1 Ge at 3.06 Å. Of the host's atoms, these have drawn apart: Ge–S from 2.41 to 3.12 Å and Ge–S from 2.41 to 3.13 Å. The sheet bends by 0.4 Å across the cell.", "transition": "(0/-2)", "below_the_conduction_band_eV": {"HSE06": -0.29, "screened hybrid": 0.2, "r²SCAN+rVV10": -0.5}}, {"carriers": "a hole", "structure_in_HSE06": "No bond is made or broken. The sheet bends by 0.2 Å across the cell. The largest moment is 0.40 μB, on Ge.", "transition": "(+1/0)", "above_the_valence_band_eV": {"HSE06": -0.45, "screened hybrid": 0.01}}, {"carriers": "two holes", "structure_in_HSE06": "One S lies 0.40 Å outwards and 1.13 Å sideways from a site of S, with 3 Ge at 2.27, 2.50 and 2.58 Å. From it, that site's other neighbours are 1 Ge at 4.03 Å. The sheet bends by 0.5 Å across the cell.", "transition": "(+2/0)", "above_the_valence_band_eV": {"HSE06": -0.61, "screened hybrid": -0.24, "r²SCAN+rVV10": -0.97}}]}, "formation_energy_eV_per_formula_unit": {"HSE06": -0.44, "r²SCAN+rVV10": -0.32, "rev-vdW-DF2": -0.46}}, "formation_energy_when_neutral_eV": {"from O₂ gas and α-S": {"HSE06": -1.28, "r²SCAN+rVV10": -1.5, "rev-vdW-DF2": -1.51, "r²SCAN+rVV10 in the large cell": -1.5}, "on the two limits": "They are lower bounds, since a guest's own compounds with the host's elements may form first, which can raise them by several eV.", "Ge-rich, with O from O₂ gas": {"HSE06": -1.72, "r²SCAN+rVV10": -1.82, "rev-vdW-DF2": -1.97}, "S-rich, with O from O₂ gas": {"HSE06": -1.28, "r²SCAN+rVV10": -1.5, "rev-vdW-DF2": -1.51}}, "charge_with_the_Fermi_level_at_mid_gap": {"HSE06": "0", "screened hybrid": "0", "r²SCAN+rVV10": "0", "rev-vdW-DF2": "0"}, "charges_stable_within_the_gap": {"HSE06": [0], "screened hybrid": [0, -1, -2]}, "charge_transition_levels": [{"transition": "(+2/0)", "caution": "Some of these results are doubtful; see the notes after them.", "from_the_vacuum_eV": {"HSE06": -6.33, "screened hybrid": -6.49, "r²SCAN+rVV10": -6.44, "r²SCAN+rVV10 with spin–orbit coupling": -6.44, "r²SCAN+rVV10 in the large cell": -6.46}, "above_the_valence_band_eV": {"HSE06": -0.73, "screened hybrid": -0.35, "r²SCAN+rVV10": -1.1, "r²SCAN+rVV10 with spin–orbit coupling": -1.1, "r²SCAN+rVV10 in the large cell": -1.12}, "below_the_conduction_band_eV": {"HSE06": 3.19, "screened hybrid": 3.81, "r²SCAN+rVV10": 3.08, "r²SCAN+rVV10 with spin–orbit coupling": 3.06, "r²SCAN+rVV10 in the large cell": 3.1}, "notes_on_the_results": {"caution": ["In HSE06 and the screened hybrid the perfect sheet's own level for trapped holes is deeper than this one or within 0.2 eV of it, so in this step the defect holds them little better, if at all. At the charge +2 the carrier is lower when spread over the cell in r²SCAN+rVV10, where a higher state that holds it is counted. At the charge +2 the same atoms were 0.2 eV lower as another defect, in r²SCAN+rVV10's rough search, which isn't counted."]}}, {"transition": "(0/-1)", "from_the_vacuum_eV": {"HSE06": -3.13, "screened hybrid": -3.23, "r²SCAN+rVV10": -3.17, "rev-vdW-DF2": -3.11, "r²SCAN+rVV10 with spin–orbit coupling": -3.17, "r²SCAN+rVV10 in the large cell": -3.17}, "above_the_valence_band_eV": {"HSE06": 2.46, "screened hybrid": 2.92, "r²SCAN+rVV10": 2.17, "rev-vdW-DF2": 2.05, "r²SCAN+rVV10 with spin–orbit coupling": 2.16, "r²SCAN+rVV10 in the large cell": 2.16}, "below_the_conduction_band_eV": {"HSE06": -0.01, "screened hybrid": 0.54, "r²SCAN+rVV10": -0.19, "rev-vdW-DF2": -0.39, "r²SCAN+rVV10 with spin–orbit coupling": -0.21, "r²SCAN+rVV10 in the large cell": -0.18}}, {"transition": "(-1/-2)", "caution": "Some of these results are doubtful; see the notes after them.", "from_the_vacuum_eV": {"HSE06": -3.05, "screened hybrid": -3.05, "r²SCAN+rVV10": -3.03, "rev-vdW-DF2": -3.13, "r²SCAN+rVV10 with spin–orbit coupling": -3.03, "r²SCAN+rVV10 in the large cell": -3.01}, "above_the_valence_band_eV": {"HSE06": 2.54, "screened hybrid": 3.09, "r²SCAN+rVV10": 2.31, "rev-vdW-DF2": 2.03, "r²SCAN+rVV10 with spin–orbit coupling": 2.31, "r²SCAN+rVV10 in the large cell": 2.33}, "below_the_conduction_band_eV": {"HSE06": -0.08, "screened hybrid": 0.37, "r²SCAN+rVV10": -0.33, "rev-vdW-DF2": -0.37, "r²SCAN+rVV10 with spin–orbit coupling": -0.35, "r²SCAN+rVV10 in the large cell": -0.35}, "notes_on_the_results": {"caution": ["In the screened hybrid the perfect sheet's own level for trapped electrons is deeper than this one or within 0.2 eV of it, so in this step the defect holds them little better, if at all."]}}], "agreement_of_the_methods": "HSE06, r²SCAN+rVV10 and rev-vdW-DF2 agree on the sign of the formation energy from the elements, and span 0.23 eV, or 15% of the largest. HSE06, screened hybrid, r²SCAN+rVV10 and rev-vdW-DF2 agree on its charge at mid-gap. From the vacuum, the 3 functionals' (+2/0) levels span 0.16 eV, or 7% of HSE06's gap. From the vacuum, the 4 functionals' (0/-1) levels span 0.12 eV, or 5% of HSE06's gap. From the vacuum, the 4 functionals' (-1/-2) levels span 0.10 eV, or 4% of HSE06's gap.", "states": [{"charge": 2, "method": "HSE06", "net_spin_μB": 0, "structure": "One Ge lies 1.42 Å inwards and 0.54 Å sideways from a site of Ge, with 1 O at 1.75 Å, 2 S at 2.21 and 2.27 Å and 1 Ge at 2.43 Å. One O lies 0.27 Å inwards and 0.46 Å sideways from a site of S, with 2 Ge at 1.75 and 2.04 Å. From it, that site's other neighbours are 1 Ge at 2.24 Å. Those two sites are 2.41 Å apart. The sheet bends by 0.2 Å across the cell.", "Bader_charges_e": ["Ge +1.48", "O -1.27"], "one_electron_levels_in_the_gap_eV": {"HSE06": ["1.32: empty, 53% on Ge, 42% on S, 5% on O", "2.21: empty, 64% on Ge, 34% on S", "2.33: empty, 61% on Ge, 36% on S"], "r²SCAN+rVV10 with spin–orbit coupling": ["0.64 (×2): empty", "1.62 (×2): empty", "1.83 (×2): empty"]}, "charge_correction_eV": 2.59, "nearest_atoms": ["Ge 0.11 -0.70 0.11", "O 0.02 0.93 0.71", "Ge 1.54 2.21 1.16", "S 1.55 -1.58 -1.41", "S -1.80 -1.64 -0.51", "Ge -1.68 2.30 1.22", "Ge 1.40 -2.65 0.79", "S 1.65 2.89 -1.12", "S -1.85 2.84 -1.06", "S 3.29 0.54 0.95", "Ge -1.94 -2.80 1.68", "S -3.53 0.76 1.28", "Ge -3.61 0.06 -0.98", "Ge 3.50 0.06 -1.38", "S -0.15 -4.28 0.94"], "next_states_found": [{"higher_by_eV": {"HSE06": 0.02}, "net_spin_μB": 0, "structure": "One O lies 0.52 Å inwards and 0.41 Å sideways from a site of S, with 3 Ge at 1.72 and 2.18 (×2) Å. The sheet bends by 0.3 Å across the cell."}]}, {"charge": 0, "method": "HSE06", "net_spin_μB": 0, "structure": "One O lies 0.52 Å inwards and 0.29 Å sideways from a site of S, with 3 Ge at 1.95 and 1.99 (×2) Å. Around a taken site of S, Ge–Ge has closed from 3.54 to 2.98 Å. The sheet bends by 0.2 Å across the cell.", "Bader_charges_e": ["O -1.31"], "one_electron_levels_in_the_gap_eV": {"HSE06": [], "r²SCAN+rVV10 with spin–orbit coupling": []}, "nearest_atoms": ["O 0.00 0.00 0.32", "Ge 0.00 -0.90 -1.40", "Ge -1.49 1.15 0.97", "Ge 1.49 1.15 0.97", "S 1.77 2.07 -1.24", "S -1.77 2.08 -1.24", "S 1.72 -2.58 -1.04", "S -1.72 -2.58 -1.04", "S 3.45 -0.30 0.81", "S -3.45 -0.30 0.81", "Ge 1.75 -3.30 1.25", "Ge -1.75 -3.31 1.26"], "next_states_found": [{"higher_by_eV": {"HSE06": 0.47}, "net_spin_μB": 0, "structure": "One Ge lies 0.28 Å inwards and 1.22 Å sideways from a site of S, with 1 O at 1.86 Å and 2 S at 2.43 Å. From it, that site's other neighbours are 2 Ge at 3.44 Å. One O lies 0.27 Å inwards and 0.63 Å sideways from a site of S, with 3 Ge at 1.86 and 2.02 (×2) Å. A site of Ge is empty, and around it S–S is 3.38 Å, against 3.54 Å in the perfect sheet. Those two sites are 2.41 Å apart. The sheet bends by 0.5 Å across the cell."}]}, {"charge": -1, "method": "HSE06", "net_spin_μB": 1, "structure": "One O lies 0.64 Å inwards and 0.47 Å sideways from a site of S, with 2 Ge at 1.79 and 1.81 Å. From it, that site's other neighbours are 1 Ge at 3.26 Å. Around a taken site of S, Ge–Ge has closed from 3.54 to 3.09 Å and Ge–Ge has closed from 3.91 to 3.32 Å. The sheet bends by 0.2 Å across the cell.", "largest_moments_μB": ["Ge 0.48", "Ge 0.14"], "Bader_charges_e": ["O -1.32"], "one_electron_levels_in_the_gap_eV": {"HSE06": ["1.22: up, filled, 72% on Ge, 23% on S", "2.35: down, empty, 68% on Ge, 30% on S"], "r²SCAN+rVV10 with spin–orbit coupling": ["1.13: filled"]}, "charge_correction_eV": 0.66, "nearest_atoms": ["O 0.00 0.00 0.22", "Ge 0.79 1.36 1.09", "Ge -0.15 -0.45 -1.53", "Ge -2.18 2.18 1.27", "S 1.60 -2.20 -1.33", "Ge 1.51 -2.64 1.00", "S -2.03 -2.04 -1.18", "S 1.34 2.67 -0.97", "S 3.22 0.11 0.82", "Ge -1.99 -2.65 1.11", "S -3.73 0.33 0.91", "S -2.14 2.80 -1.02"], "next_states_found": [{"higher_by_eV": {"HSE06": 0.19}, "net_spin_μB": 1, "structure": "One O lies 0.36 Å outwards and 1.12 Å sideways from a site of S, with 2 Ge at 1.81 Å. From it, that site's other neighbours are 1 Ge at 2.86 Å."}, {"higher_by_eV": {"HSE06": 0.28}, "net_spin_μB": 1, "structure": "One O lies 0.55 Å inwards and 0.37 Å sideways from a site of S, with 3 Ge at 1.98 Å. Around a taken site of S, Ge–Ge has closed from 3.54 to 2.99 Å. The sheet bends by 0.2 Å across the cell."}]}, {"charge": -2, "method": "HSE06", "net_spin_μB": 0, "structure": "One O lies 0.35 Å outwards and 1.09 Å sideways from a site of S, with 2 Ge at 1.81 Å. From it, that site's other neighbours are 1 Ge at 2.92 Å. Of the host's atoms, these have drawn apart: Ge–S from 2.41 to 3.11 Å (×2). The sheet bends by 0.2 Å across the cell.", "Bader_charges_e": ["O -1.31"], "one_electron_levels_in_the_gap_eV": {"HSE06": ["0.65: filled, 67% on Ge, 32% on S"], "r²SCAN+rVV10 with spin–orbit coupling": ["0.60 (×2): filled"]}, "charge_correction_eV": 2.51, "nearest_atoms": ["O 0.00 0.55 1.48", "Ge 1.64 1.30 1.52", "Ge -1.64 1.30 1.52", "Ge 0.00 -1.55 -0.55", "Ge -1.45 -3.32 1.13", "Ge 1.45 -3.32 1.13", "S -1.73 1.91 -0.87", "S 1.73 1.91 -0.87", "S 3.36 -0.59 1.01", "S -3.36 -0.59 1.01", "S 0.00 4.22 1.12"], "next_states_found": [{"higher_by_eV": {"HSE06": 0.07}, "net_spin_μB": 0, "structure": "One Ge lies 0.38 Å outwards and 1.09 Å sideways from a site of S, with 1 O at 1.80 Å, 1 S at 2.55 Å and 1 Ge at 2.80 Å. From it, that site's other neighbours are 1 Ge at 3.31 Å. One O lies 0.53 Å inwards and 0.62 Å sideways from a site of S, with 2 Ge at 1.81 Å. A site of Ge is empty, and around it S–S is 3.70 Å, against 3.54 Å in the perfect sheet. Those two sites are 2.41 Å apart. Of the host's atoms, these have drawn together: Ge–Ge from 3.54 to 2.59 Å. Of the host's atoms, these have drawn apart: Ge–S from 2.41 to 3.32 Å. The sheet bends by 0.4 Å across the cell."}]}], "lowest_neutral_shapes_of_the_search": [{"method": "r²SCAN+rVV10, roughly, in the small cell", "above_the_lowest_eV": 0.0, "net_spin_μB": 0, "structure": "One O lies 0.48 Å inwards and 0.28 Å sideways from a site of S, with 3 Ge at 1.96 and 1.99 (×2) Å. Around a taken site of S, Ge–Ge has closed from 3.53 to 3.00 Å."}, {"method": "r²SCAN+rVV10, roughly, in the small cell", "above_the_lowest_eV": 0.42, "net_spin_μB": 0, "structure": "One Ge lies 0.85 Å inwards and 1.22 Å sideways from a site of S, with 1 O at 1.76 Å, 2 S at 2.34 and 2.37 Å and 1 Ge at 2.60 Å. From it, that site's other neighbours are 1 Ge at 3.28 Å. One O lies 0.47 Å outwards and 1.06 Å sideways from a site of S, with 2 Ge at 1.76 and 1.82 Å. A site of Ge is empty, and around it S–S is 3.58 Å, against 3.53 Å in the perfect sheet. Those two sites are 2.40 Å apart. The sheet bends by 0.2 Å across the cell."}, {"method": "r²SCAN+rVV10, roughly, in the small cell", "above_the_lowest_eV": 0.49, "net_spin_μB": 0, "structure": "One Ge lies 1.17 Å inwards and 1.00 Å sideways from a site of Ge, with 1 O at 1.89 Å, 2 S at 2.21 and 2.35 Å and 1 Ge at 2.64 Å. One S lies 1.03 Å outwards and 0.85 Å sideways from a site of S, with 2 Ge at 2.21 and 2.33 Å. From it, that site's other neighbours are 1 Ge at 4.18 Å. One O lies 0.43 Å inwards and 0.25 Å sideways from a site of S, with 3 Ge at 1.89, 1.99 and 2.03 Å. Around a taken site of S, Ge–Ge has closed from 3.53 to 3.00 Å. The sheet bends by 0.3 Å across the cell."}, {"method": "r²SCAN+rVV10, roughly, in the small cell", "above_the_lowest_eV": 1.19, "net_spin_μB": 0, "structure": "One Ge lies 1.27 Å inwards and 0.27 Å sideways from a site of Ge, with 1 O at 1.79 Å, 2 S at 2.34 Å and 1 Ge at 2.63 Å. One O lies 0.26 Å beyond the sheet's outer plane of atoms, bridging two atoms, with 2 Ge at 1.79 and 1.89 Å. A site of S is empty, and around it Ge–Ge is 3.52 Å, against 3.53 Å in the perfect sheet. Those two sites are 2.40 Å apart. Of the host's atoms, these have drawn apart: Ge–S from 2.41 to 3.04 Å. The sheet bends by 0.3 Å across the cell."}], "run_times": ["r²SCAN+rVV10 single point in our DFT code (48 atoms): 17 s on 4 vCPUs (AMD EPYC).", "r²SCAN+rVV10 rough relaxations of the search, up to eight in turn, in our DFT code, 19 runs (48 atoms): 42 to 1,355 s each on 4 vCPUs (AMD EPYC, Intel Xeon).", "relaxations with a learned potential, and not DFT (48 atoms): 9 s on one shared H100.", "relaxations with the learned potential PET-MAD, and not DFT (48 atoms): 113 s on 16 vCPUs (AMD EPYC).", "r²SCAN+rVV10 single point in our DFT code, 6 runs (100 atoms): 40 to 102 s each on 16 vCPUs (AMD EPYC, Intel Xeon).", "r²SCAN+rVV10 relaxation in our DFT code, 17 runs (100 atoms): 50 to 1,187 s each on 16 vCPUs (AMD EPYC, Intel Xeon).", "HSE06 single point in our DFT code (100 atoms): 12 s on one H200.", "HSE06 relaxation in our DFT code, 5 runs (100 atoms): 236 to 3,844 s each on 16 vCPUs (AMD EPYC, Intel Xeon).", "HSE06 relaxation in our DFT code, 10 runs (100 atoms): 13 to 25 s each on one H200.", "HSE06 relaxation in our DFT code (100 atoms): 19 s on one H100.", "HSE06 search for a lower electronic state in our DFT code, 4 runs (100 atoms): 510 to 1,224 s each on 32 vCPUs (AMD EPYC, Intel Xeon).", "r²SCAN+rVV10 search for a lower electronic state in our DFT code, 5 runs (100 atoms): 99 to 294 s each on 16 vCPUs (AMD EPYC, Intel Xeon).", "screened hybrid single point in our DFT code (100 atoms): 31 s on one H200.", "screened hybrid single point with a search for a lower electronic state in our DFT code, 2 runs (100 atoms): 44 to 115 s each on one H100.", "rev-vdW-DF2 single point in our DFT code (100 atoms): 22 s on 16 vCPUs (AMD EPYC).", "rev-vdW-DF2 relaxation with a search for a lower electronic state in our DFT code, 5 runs (100 atoms): 65 to 733 s each on 16 vCPUs (AMD EPYC, Intel Xeon).", "r²SCAN+rVV10 spin–orbit single point in our DFT code (100 atoms): 10 s on one H200.", "r²SCAN+rVV10 spin–orbit single point with a search for a lower electronic state in our DFT code (100 atoms): 23 s on one H100.", "r²SCAN+rVV10 single point in our DFT code (196 atoms): 11 s on one H200.", "r²SCAN+rVV10 relaxation in our DFT code (196 atoms): 27 s on one H100.", "HSE06 search for a lower electronic state in our DFT code, 3 runs (100 atoms): 31 to 36 s each on one H200.", "screened hybrid single point with a search for a lower electronic state in our DFT code, 3 runs (100 atoms): 45 to 101 s each on one H200.", "r²SCAN+rVV10 spin–orbit single point with a search for a lower electronic state in our DFT code, 3 runs (100 atoms): 11 to 31 s each on one H200.", "r²SCAN+rVV10 relaxation in our DFT code, 3 runs (196 atoms): 18 to 52 s each on one H200."]}